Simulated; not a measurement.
{"formula": "MoSeS", "space_group": "P-3m1", "property": "band gap", "method": {"name": "HSE06, without phonons or spin–orbit coupling, but for the values that name the coupling", "program": "dft", "known_error": "In our tests on 150 semiconductors to which it gave 1 to 4 eV, HSE06 missed the measured gap by 0.3 eV on average, and was up to about 1 eV too narrow in ionic ones."}, "notes": ["HSE06's band edges were sought on its k-mesh, at points where the ground state's bands lie at or near their edges, and where its own levels pointed to a narrower gap. So a place that symmetry doesn't fix is usually taken from those bands, and is only rough.", "Coordinates of k are in the reciprocal axes of the conventional cell."], "structure": {"cell": {"a": 3.241, "c": 12.871}, "sites": [["Mo", "2c", 0, 0, 0.2375], ["Se", "2d", "1/3", "2/3", 0.3688], ["S", "2d", "1/3", "2/3", 0.1193]], "relaxed_in": "r²SCAN+rVV10", "starting_structure": "a calculated one from the Materials Project"}, "values": {"band_gap_eV": 1.29, "gap_type": "indirect", "valence_top_at": "Γ", "conduction_bottom_at": "near k = (0.18, 0.18, 0)", "least_direct_gap_eV": 2.0, "least_direct_gap_at": "H", "band_gap_with_spin_orbit_eV": 1.29}, "measured": ["Measured on MoSSe (P3m1): band gap 1.96 eV (film, 1 layer, 13 K, scanning tunnelling spectroscopy).", "Measured on MoSSe (Janus 1H monolayer, P3m1): optical gap 1.75 eV (monolayer, 77 K, photoluminescence)."], "ground_state": {"method": "r²SCAN+rVV10", "program": "dft", "energy_above_hull_meV_per_atom": 16, "band_gap_eV": 0.85, "magnetic_order": "none"}, "notes_on_the_results": {"notes": ["Spin–orbit coupling doesn't change the gap in r²SCAN on this structure, and so is taken not to change HSE06's."]}, "run_times": {"this_property": ["HSE06 single point with band energies (6 atoms, 225 k-points, bands at 4 k-points): 27 s on 16 vCPUs (Intel Xeon).", "HSE06 single point (6 atoms, 225 k-points): 25 s on 16 vCPUs (AMD EPYC).", "r²SCAN single point, 2 runs (6 atoms): 4 s (98 k-points) and 16 s (432 k-points) on 4 vCPUs.", "r²SCAN single point with band energies, 3 runs (6 atoms, 225 k-points): from 3 s (bands at 21 k-points) to 8 s (bands at 31 k-points) on 4 vCPUs, summing to 19 s.", "r²SCAN+SOC single point with band energies (6 atoms, 225 k-points, with a search for the band edges over many further k-points): 12 s on 16 vCPUs (AMD EPYC).", "Together these used 20 vCPU-minutes.", "Of these, the runs added for a study of the band edges with spin–orbit coupling (methods run: r²SCAN, r²SCAN+SOC) used 5.8 vCPU-minutes.", "A calculation may also rest on runs that weren't added for it."]}}